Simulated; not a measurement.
{"series": "Permittivity and gap: a (hkl) superlattice of rutile TiO₂ and SiO₂, with 2 and 2 planes of cations in turn, stress-free", "what_changes": "the layers' plane", "about": "These values are gathered from the members' own records, and the series may have further members that aren't given here. A pair of members is compared in the methods that have both. The methods disagree on it if two put it in opposite orders, each by more than any stated margin, and it's otherwise too close to tell if one is within that margin. Signs are counted likewise. A percentage is null where the mean size is within the margin. Agreement between methods doesn't show that they're right.", "quantities": [{"quantity": "1000 over the static permittivity normal to the layers", "methods_and_checks": ["DFT in VASP at 0 K, in small ordered cells, from structures that the learned potential PET-MAD proposed. Each functional has its own relaxations. A ferroelectric cell's permittivity is that of one frozen domain. So a dopant or strain that makes it more polar can lower it here, and yet raise it at room temperature, by bringing the Curie point nearer. No such permittivity has a check against measurements. Of the checks against measurements that bear on such cells, r²SCAN+rVV10 passed 1 and missed 2, as the members' records say. None was of a superlattice. Undoped rutile TiO₂ is much too soft here. Its permittivity in r²SCAN+rVV10 is about 270 along a and 440 along c, against a measured 90 and 167 at room temperature, and 115 and 251 at 4 K (Samara and Peercy). So it probably turns polar too readily with strain or dopants. In PBEsol even the stress-free crystal distorts, by its vibration at (½, ½, ¼), which the real one doesn't."], "members": [{"note": "By formal charges, its ions' shifts give a polarisation in µC/cm² of 0 in r²SCAN+rVV10, 6.3 in PBEsol and 0 in the LDA. Its own record lists a doubt.", "r²SCAN+rVV10": 38.4, "PBEsol": 36.8, "LDA": 38.2}, {"note": "By formal charges, its ions' shifts give a polarisation in µC/cm² of 5.7 in r²SCAN+rVV10, 6.5 in PBEsol and 5.5 in the LDA.", "r²SCAN+rVV10": 46.1, "PBEsol": 44.8, "LDA": 47.5}, {"r²SCAN+rVV10": 41.8, "PBEsol": 41.6, "LDA": 45.1}, {"note": "By formal charges, its ions' shifts give a polarisation in µC/cm² of 0 in r²SCAN+rVV10, 4.4 in PBEsol and 1 in the LDA. Its own record lists a doubt.", "r²SCAN+rVV10": 42.8, "PBEsol": 41.0, "LDA": 43.3}]}, {"quantity": "1000 over the mean static permittivity", "methods_and_checks": ["DFT in VASP at 0 K, in small ordered cells, from structures that the learned potential PET-MAD proposed. Each functional has its own relaxations. A ferroelectric cell's permittivity is that of one frozen domain. So a dopant or strain that makes it more polar can lower it here, and yet raise it at room temperature, by bringing the Curie point nearer. No such permittivity has a check against measurements. Of the checks against measurements that bear on such cells, r²SCAN+rVV10 passed 1 and missed 2, as the members' records say. None was of a superlattice. Undoped rutile TiO₂ is much too soft here. Its permittivity in r²SCAN+rVV10 is about 270 along a and 440 along c, against a measured 90 and 167 at room temperature, and 115 and 251 at 4 K (Samara and Peercy). So it probably turns polar too readily with strain or dopants. In PBEsol even the stress-free crystal distorts, by its vibration at (½, ½, ¼), which the real one doesn't."], "members": [{"note": "By formal charges, its ions' shifts give a polarisation in µC/cm² of 0 in r²SCAN+rVV10, 6.3 in PBEsol and 0 in the LDA. Its own record lists a doubt.", "r²SCAN+rVV10": 6.1, "PBEsol": 3.7, "LDA": 1.5}, {"note": "By formal charges, its ions' shifts give a polarisation in µC/cm² of 5.7 in r²SCAN+rVV10, 6.5 in PBEsol and 5.5 in the LDA.", "r²SCAN+rVV10": 26.2, "PBEsol": 21.8, "LDA": 25.5}, {"r²SCAN+rVV10": 32.2, "PBEsol": 33.3, "LDA": 35.6}, {"note": "By formal charges, its ions' shifts give a polarisation in µC/cm² of 0 in r²SCAN+rVV10, 4.4 in PBEsol and 1 in the LDA. Its own record lists a doubt.", "r²SCAN+rVV10": 6.3, "PBEsol": 18.2}]}, {"quantity": "the permittivity between fields of ±1 MV/cm normal to the layers", "methods_and_checks": ["DFT in VASP at 0 K, in small ordered cells, from structures that the learned potential PET-MAD proposed. Each functional has its own relaxations. Of the checks against measurements that bear on such cells, r²SCAN+rVV10 passed none and missed 1, as the members' records say. None was of a superlattice."], "members": [{"note": "Its own record lists a doubt.", "r²SCAN+rVV10": 26.0, "PBEsol": 27.2, "LDA": 26.2}, {"r²SCAN+rVV10": 21.7, "PBEsol": 22.3, "LDA": 21.0}, {"r²SCAN+rVV10": 23.9, "PBEsol": 24.0, "LDA": 22.2}, {"note": "Its own record lists a doubt.", "r²SCAN+rVV10": 23.4, "PBEsol": 24.3, "LDA": 23.1}]}, {"quantity": "the gap, in eV", "methods_and_checks": ["DFT in VASP at 0 K, in small ordered cells, from structures that the learned potential PET-MAD proposed. Each functional has its own relaxations, but for the hybrids and any G₀W₀, which are on the r²SCAN+rVV10 structures. Of the checks against measurements that bear on such cells, HSE06 passed 1 and missed none, as the members' records say. None was of a superlattice."], "members": [{"note": "Its own record lists a doubt.", "r²SCAN+rVV10": 2.02, "PBEsol": 1.6, "LDA": 1.52, "HSE06": 3.35, "dielectric-dependent hybrid": 3.3}, {"r²SCAN+rVV10": 2.04, "PBEsol": 1.66, "LDA": 1.63, "HSE06": 3.27, "dielectric-dependent hybrid": 3.34}, {"r²SCAN+rVV10": 2.27, "PBEsol": 1.9, "LDA": 1.86, "HSE06": 3.55, "dielectric-dependent hybrid": 3.62}, {"note": "Its own record lists a doubt.", "r²SCAN+rVV10": 1.68, "PBEsol": 1.34, "LDA": 1.33, "HSE06": 2.9, "dielectric-dependent hybrid": 2.95}]}]}